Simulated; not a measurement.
{"formula": "NbW3Te6Se2", "space_group": "Pmm2", "property": "plasma frequency and Fermi velocity", "method": {"name": "r²SCAN+rVV10", "program": "The DFT code and BoltzTraP2 26.3.1", "known_error": "In our tests on 28 metals, its plasma frequencies missed the measured ones by 13% in the median and were mostly too high, most of all in the magnets Fe and FeSn, at 1.7 and 2.6 times the measured."}, "notes": ["BoltzTraP2 interpolated the bands from 330 irreducible k-points. The sums over the Fermi surface are at 300 K, without spin–orbit coupling. The plasma frequency is Drude's, unscreened. All electrons are taken to have one mean free path λ, which isn't calculated. Correlations that make electrons heavier are left out."], "values": {"plasma_frequency_eV": 1.47, "rms_fermi_velocity_1e5_m_per_s": 2.63, "resistivity_times_mean_free_path_1e-16_ohm_m2": 63.4, "lowest_plasma_frequency_eV": 0.51, "highest_plasma_frequency_eV": 2.2, "resistivity_times_mean_free_path_along_best_axis_1e-16_ohm_m2": 29.8, "resistivity_times_mean_free_path_along_worst_axis_1e-16_ohm_m2": 359}, "structure": {"cell": {"a": 3.52, "b": 13.845, "c": 6.104}, "sites": [["Nb", "1a", 0, 0, 0], ["W", "1b", 0, 0.5, 0.3052], ["W", "1c", 0.5, 0, 0.46], ["W", "1d", 0.5, 0.5, 0.8036], ["Te", "2g", 0, 0.3698, 0.9716], ["Te", "2h", 0.5, 0.1291, 0.8044], ["Te", "2h", 0.5, 0.3693, 0.4707], ["Se", "2g", 0, 0.12, 0.3199]], "relaxed_in": "r²SCAN+rVV10", "starting_structure": "a calculated one, made by putting other elements into a structure from the Materials Project or the Crystallography Open Database and relaxing it with the learned potential PET-OMat"}, "ground_state": {"method": "r²SCAN+rVV10", "program": "dft", "energy_above_hull_meV_per_atom": 44, "magnetic_order": "none"}, "notes_on_the_results": {"notes": ["The plasma frequency is 2.20 eV along c, 1.19 along a and 0.51 along b, with a root mean square of 1.47. On their own k-mesh, these sums have 0.30 states per eV and atom at the Fermi level.", "The resistivity times λ is 29.8 × 10⁻¹⁶ Ω m² along c, 91.2 along a and 359 along b, with a harmonic mean of 63.4.", "The remaining notes are on the crystal's structure and ground state.", "The ground state's Fermi level lies about 0.5 eV below a gap of about 0.8 eV, with 1 hole between them for every 12 atoms."]}, "run_times": {"this_property": ["r²SCAN+rVV10 single point with band energies, 5 runs (12 atoms, 160 k-points): from 17 s (bands at 60 k-points) to 52 s (bands at 320 k-points) on 16 vCPUs, summing to 3.0 min.", "BoltzTraP2, band interpolation and Boltzmann transport, 3 runs (12 atoms, 4 bands): from 3 s (60 irreducible k-points) to 3 s (330 irreducible k-points) on 4 vCPUs (AMD EPYC), summing to 9 s.", "Together these used 48 vCPU-minutes."]}}